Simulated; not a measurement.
{"formula": "LaAg2Sn2", "space_group": "P4/nmm", "property": "relaxed structure and formation energy", "method": {"name": "r²SCAN", "program": "dft", "known_error": "On alloys and other crystals with few anions or none in our tests, it missed measured formation enthalpies by 0.05 eV per atom and volumes by 1.5% on average. Its competing phases and elements may have used any of our builds. Put on one zero, their energies agreed within 0.13 meV per atom in nine of ten, but about one magnetic run in fifty ended in another state."}, "notes": ["A learned potential took the relaxation's first steps, and DFT finished it. No distortion of lower symmetry was looked for, except any that an order of spins or orbitals brings, so the crystal may be unstable against one.", "The values with spin–orbit coupling rest on a further run, with no atom moved. All the others leave it out.", "The hull is built from a list of measured and predicted phases of these elements, in the same method. Most of those were relaxed by a learned potential and then loosely by DFT, which in a few left the potential's cell as it was.", "In our tests the cohesive energies of 22 transition metals missed by 0.4 eV per atom on average, and a compound carries its elements' errors in proportion.", "The states at the Fermi level are averaged over about 0.1 eV.", "A label such as Ag1 counts that element's sites, in the structure's order.", "The formation energy is relative to double hcp La, fcc Ag and grey Sn.", "r²SCAN puts grey tin, the reference for Sn, about 0.1 eV per atom too far below white tin, the metal (against the real difference in Mehl et al., arXiv:2010.07168). So a metal's formation energy can be about 0.1 eV too high for each Sn atom, as our fit to measured intermetallics also finds, with a wide scatter. That changes its energy above the hull only where elemental Sn is a competing phase."], "values": {"formation_energy_eV_per_atom": -0.449, "energy_above_hull_meV_per_atom": 26, "cohesive_energy_eV_per_atom": 3.69, "band_gap_eV": 0.0, "states_at_fermi_level_per_eV_per_atom": 0.44, "unenhanced_sommerfeld_coefficient_mJ_per_K2_per_mol_of_atoms": 1.04, "density_g_per_cm3": 7.98, "volume_Å3_per_atom": 24.65, "magnetic_order": "none", "formation_energy_with_spin_orbit_eV_per_atom": -0.45, "band_gap_with_spin_orbit_eV": 0.0, "states_at_fermi_level_with_spin_orbit_per_eV_per_atom": 0.44, "dimensions_of_bonding": 3, "is_polar": false, "nearest_neighbours_Å": {"Ag–Sn": 2.65, "La–Sn": 3.48}, "neighbours": {"La": "8 Sn (4 at 3.48 and 4 at 3.80 Å) and 8 Ag (4 at 3.54 and 4 at 3.63 Å) [1 more Sn at 4.38 Å]", "Ag1": "4 Sn at 2.78 Å, 4 Ag at 3.25 Å and 4 La at 3.63 Å", "Ag2": "5 Sn (1 at 2.65 and 4 at 2.82 Å) and 4 La at 3.54 Å", "Sn1": "4 Ag at 2.82 Å, 4 Sn at 3.25 Å and 4 La at 3.80 Å [distorted cuboctahedron]", "Sn2": "5 Ag (1 at 2.65 and 4 at 2.78 Å) and 4 La at 3.48 Å"}, "lowest_mixture_of_other_formulas": [{"formula": "La2Ag3Sn6", "space_group": "Cmcm", "share_of_atoms": 0.44, "formation_energy_eV_per_atom": -0.433, "structure_is_by_analogy": true}, {"formula": "La3Ag4Sn4", "space_group": "Immm", "share_of_atoms": 0.44, "formation_energy_eV_per_atom": -0.645, "structure_is_from": "the Materials Project"}, {"formula": "Ag", "share_of_atoms": 0.12}], "energy_above_that_mixture_meV_per_atom": 26}, "structure": {"origin_choice": 2, "cell": {"a": 4.59, "c": 11.695}, "sites": [["La", "2c", 0.25, 0.25, 0.2408], ["Ag", "2a", 0.75, 0.25, 0], ["Ag", "2c", 0.25, 0.25, 0.6395], ["Sn", "2b", 0.75, 0.25, 0.5], ["Sn", "2c", 0.25, 0.25, 0.8665]], "relaxed_in": "r²SCAN", "before_relaxation": {"source": "a guess, made by putting other elements into another crystal's structure, and relaxing or resizing it with learned potentials", "space_group": "P4/nmm", "origin_choice": 2, "cell": {"a": 4.583, "c": 11.583}, "sites": [["La", "2c", 0.25, 0.25, 0.2432], ["Ag", "2a", 0.75, 0.25, 0], ["Ag", "2c", 0.25, 0.25, 0.6372], ["Sn", "2b", 0.75, 0.25, 0.5], ["Sn", "2c", 0.25, 0.25, 0.8637]]}}, "notes_on_the_results": {"notes": ["Another structure of this formula, one built by analogy with a form of LaAg₂Ge₂, in space group I4/mmm, lies 26 meV per atom below the crystal. That structure has a formation energy of −0.475 eV per atom and 24.6 Å³ per atom, and is listed with 5 atoms in its primitive cell. On its own mesh of k-points, that structure's gap is zero in r²SCAN.", "The relaxed crystal is itself among the listed phases, one built by analogy with a form of LaCu₂Sn₂.", "No lower state came from starting with parallel or opposed spins."]}, "run_times": {"relaxation_and_ground_state": ["The learned potential PET-MAD, first guess at the structure, which DFT may not use (10 atoms): 12 s on 4 vCPUs (Intel Xeon).", "r²SCAN single point, 9 runs: from 12 s (10 atoms, 36 k-points, spin-polarised) to 48 s (20 atoms, 64 k-points, spin-polarised, light settings) on 4 vCPUs (Intel Xeon), summing to 3.9 min.", "r²SCAN single point, 2 runs (20 atoms, 64 k-points, spin-polarised, light settings): 22 to 24 s each on 16 vCPUs (Intel Xeon).", "r²SCAN relaxation (10 atoms, 144 k-points, 6 steps): 27 s on 4 vCPUs (Intel Xeon).", "r²SCAN relaxation (10 atoms, 384 k-points, 5 steps): 13 s on 16 vCPUs (Intel Xeon).", "r²SCAN single point with band energies (10 atoms, 196 k-points, bands at 101 k-points): 10 s on 16 vCPUs (Intel Xeon).", "r²SCAN single point with density of states (10 atoms, 147 k-points, 1,176-point k-mesh for the density of states): 10 s on 16 vCPUs (Intel Xeon).", "r²SCAN+SOC single point with density of states (10 atoms, 147 k-points, 1,176-point k-mesh for the density of states): 58 s on 16 vCPUs (Intel Xeon).", "Together these used 55 vCPU-minutes."]}}